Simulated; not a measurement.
{"formula": "CaLa3Ge2", "space_group": "Pmc2_1", "property": "plasma frequency and Fermi velocity", "method": {"name": "r²SCAN", "program": "The DFT code and BoltzTraP2 26.3.1", "known_error": "In our tests on 28 metals, its plasma frequencies missed the measured ones by 13% in the median and were mostly too high, most of all in the magnets Fe and FeSn, at 1.7 and 2.6 times the measured."}, "notes": ["BoltzTraP2 interpolated the bands from 685 irreducible k-points. The sums over the Fermi surface are at 300 K, without spin–orbit coupling. The plasma frequency is Drude's, unscreened. All electrons are taken to have one mean free path λ, which isn't calculated. Correlations that make electrons heavier are left out.", "These are the figures of the magnetic order that is given, and can change much with that order.", "The remaining notes are on the crystal's structure and ground state.", "r²SCAN can give a metal moments that are too large, or that the real one lacks, and can choose the wrong order."], "caution": "The crystal's structure or ground state is in some doubt; see the notes after the results.", "values": {"plasma_frequency_eV": 1.16, "rms_fermi_velocity_1e5_m_per_s": 1.82, "resistivity_times_mean_free_path_1e-16_ohm_m2": 74.2, "lowest_plasma_frequency_eV": 0.92, "highest_plasma_frequency_eV": 1.26, "resistivity_times_mean_free_path_along_best_axis_1e-16_ohm_m2": 61.8, "resistivity_times_mean_free_path_along_worst_axis_1e-16_ohm_m2": 108, "spin_polarisation_of_current_percent": 33}, "structure": {"cell": {"a": 4.739, "b": 9.801, "c": 7.762}, "sites": [["Ca", "2a", 0, 0.0762, 0], ["La", "2a", 0, 0.3148, 0.3894], ["La", "2b", 0.5, 0.1765, 0.6748], ["La", "2b", 0.5, 0.4255, 0.0825], ["Ge", "2a", 0, 0.3686, 0.8067], ["Ge", "2b", 0.5, 0.1267, 0.2672]], "relaxed_in": "r²SCAN", "starting_structure": "a calculated one from the Alexandria database"}, "ground_state": {"method": "r²SCAN", "program": "dft", "energy_above_hull_meV_per_atom": 78, "magnetic_order": "ferromagnetic", "kind_of_order_is_decided_in_this_method": false}, "notes_on_the_results": {"notes": ["The plasma frequency is 1.26 eV along c, 1.25 along a and 0.92 along b, with a root mean square of 1.16.", "The resistivity times λ is 61.8 × 10⁻¹⁶ Ω m² along a, 66.7 along c and 108 along b, with a harmonic mean of 74.2.", "The mean plasma frequency is 0.94 eV for the majority spin and 0.67 eV for the minority spin, which add in squares. In these sums the two spins have 0.41 and 0.06 states per eV and atom, with root-mean-square velocities of 1.59 and 2.97 × 10⁵ m/s. With one relaxation time, the current's spin polarisation is 33%, in favour of the majority spin.", "The remaining notes are on the crystal's structure and ground state.", "The magnetic order is undecided, since the lowest states are too close to rank with confidence."]}, "run_times": {"this_property": ["r²SCAN single point with band energies, 7 runs (12 atoms, 240 k-points, spin-polarised): from 43 s (bands at 45 k-points) to 1.9 min (bands at 272 k-points) on 16 vCPUs, summing to 10 min.", "BoltzTraP2, band interpolation and Boltzmann transport, 4 runs (12 atoms): from 3 s (14 bands, 45 irreducible k-points) to 6 s (15 bands, 685 irreducible k-points) on 4 vCPUs (AMD EPYC), summing to 16 s.", "Together these used 2.7 vCPU-hours."]}}